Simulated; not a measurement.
{"formula": "ZnSe", "space_group": "R3m", "property": "surface energy and band edges", "of": {"face": "(0 1 -1 2)", "terminations": ["Zn, with Se at 0.29 Å, Zn at 0.77 Å, Se at 1.05 Å and 2 Zn at 1.53 Å beneath it as cut", "Se, with Zn at 0.29 Å, Se at 0.77 Å, Zn at 1.05 Å and 2 Se at 1.53 Å beneath it as cut"]}, "method": {"name": "r²SCAN on a slab", "program": "dft"}, "notes": ["The cut breaks 7.6 Zn–Se (2.45 Å) bonds per nm², for the two new faces together.", "The slab's two sides differ, so its energy and stress are their means, and any pair of numbers is in the order of the terminations.", "The slab is bare and stoichiometric. A learned potential (PET-OMat) chose its cut.", "The remaining notes are on the crystal's structure and ground state.", "The gap in r²SCAN is typically 20 to 30% too narrow, by our tests."], "caution": "Some of these results are doubtful; see the notes after them.", "structure": {"cell": {"a": 4.004, "c": 58.965}, "sites": [["Zn", "3a", 0, 0, 0], ["Zn", "3a", 0, 0, 0.1112], ["Zn", "3a", 0, 0, 0.2224], ["Zn", "3a", 0, 0, 0.3889], ["Zn", "3a", 0, 0, 0.6112], ["Zn", "3a", 0, 0, 0.8334], ["Se", "3a", 0, 0, 0.0416], ["Se", "3a", 0, 0, 0.1528], ["Se", "3a", 0, 0, 0.264], ["Se", "3a", 0, 0, 0.4306], ["Se", "3a", 0, 0, 0.6528], ["Se", "3a", 0, 0, 0.8751]], "relaxed_in": "r²SCAN", "starting_structure": "a calculated one from the Alexandria database", "slab": {"atoms": 60, "thickness_A": 17.2, "surface_cell": {"a": 4.0, "b": 19.79, "gamma": 90.0}}}, "values": {"mean_surface_energy_J_per_m2": null, "ionisation_energy_eV": null, "electron_affinity_eV": null}, "ground_state": {"method": "r²SCAN", "program": "dft", "energy_above_hull_meV_per_atom": 0, "magnetic_order": "none"}, "notes_on_the_results": {"notes": ["As cut, the slab has an electric field inside, from a polar cut or from charge that passes between its sides, and it wasn't relaxed. Another termination of this face needn't have one. Such a field tilts a slab's levels, and makes its energy depend on its thickness. So its figures are unreliable, and none is given as a value."], "on_the_method": {"known_error": "None applies, since it gives no value."}}, "run_times": {"this_property": ["The learned potential PET-OMat, first guess at the structure, which DFT may not use (12 atoms): 9 s on 4 vCPUs (AMD EPYC).", "The learned potential PET-OMat, screening and relaxations of candidate slabs, 5 runs (at most 128 atoms): from 52 s (1 face) to 6.6 min (16 faces) on 16 vCPUs, summing to 12 min.", "r²SCAN relaxation in a fixed cell, 2 runs (3 k-points, cell with vacuum, 4 steps): 60 s (72 atoms) and 90 s (108 atoms) on 16 vCPUs (AMD EPYC).", "r²SCAN single point, 23 runs: from 16 s (24 atoms, 42 k-points) to 16 min (108 atoms, 24 k-points, cell with vacuum) on 16 vCPUs (AMD EPYC), summing to 1.8 h.", "r²SCAN single point, 5 runs (12 atoms): from 16 s (39 k-points) to 30 s (78 k-points) on 4 vCPUs (AMD EPYC), summing to 2.0 min.", "r²SCAN single point with band energies (108 atoms, 6 k-points, bands at 11 k-points, cell with vacuum): 4.0 min on 16 vCPUs (AMD EPYC).", "r²SCAN single point with band energies, 2 runs (12 atoms, bands at 1 k-point): 9 s (25 k-points) and 10 s (49 k-points) on 4 vCPUs (AMD EPYC).", "HSE06 single point, 2 runs: 25 s (12 atoms, 49 k-points) and 2.8 min (72 atoms, 2 k-points, cell with vacuum) on 16 vCPUs (AMD EPYC).", "Together these used 34 vCPU-hours.", "These runs were for 8 cuts of its faces together."]}}